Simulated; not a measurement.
{"formula": "Ca5Mg", "space_group": "Cmmm", "property": "plasma frequency and Fermi velocity", "method": {"name": "r²SCAN", "program": "The DFT code and BoltzTraP2 26.3.1", "known_error": "In our tests on 28 metals, its plasma frequencies missed the measured ones by 13% in the median and were mostly too high, most of all in the magnets Fe and FeSn, at 1.7 and 2.6 times the measured."}, "notes": ["BoltzTraP2 interpolated the bands from 1035 irreducible k-points. The sums over the Fermi surface are at 300 K, without spin–orbit coupling. The plasma frequency is Drude's, unscreened. All electrons are taken to have one mean free path λ, which isn't calculated. Correlations that make electrons heavier are left out."], "caution": "The crystal's structure or ground state is in some doubt; see the notes after the results.", "structure": {"cell": {"a": 5.343, "b": 15.988, "c": 5.455}, "sites": [["Ca", "2a", 0, 0, 0], ["Ca", "4i", 0, 0.3378, 0], ["Ca", "4j", 0, 0.1581, 0.5], ["Mg", "2c", 0.5, 0, 0.5]], "relaxed_in": "r²SCAN", "starting_structure": "a calculated one from the Materials Project"}, "values": {"plasma_frequency_eV": 3.78, "rms_fermi_velocity_1e5_m_per_s": 4.45, "resistivity_times_mean_free_path_1e-16_ohm_m2": 16.6, "lowest_plasma_frequency_eV": 3.5, "highest_plasma_frequency_eV": 3.99, "resistivity_times_mean_free_path_along_best_axis_1e-16_ohm_m2": 15.1, "resistivity_times_mean_free_path_along_worst_axis_1e-16_ohm_m2": 19.3}, "ground_state": {"method": "r²SCAN", "program": "dft", "energy_above_hull_meV_per_atom": 35, "magnetic_order": "none", "kind_of_order_is_decided_in_this_method": false}, "notes_on_the_results": {"notes": ["The plasma frequency is 3.99 eV along c, 3.82 along a and 3.50 along b, with a root mean square of 3.78. On their own k-mesh, these sums have 1.07 states per eV and atom at the Fermi level.", "The resistivity times λ is 15.1 × 10⁻¹⁶ Ω m² along c, 16.0 along a and 19.3 along b, with a harmonic mean of 16.6.", "The remaining notes are on the crystal's structure and ground state.", "The crystal's relaxation moved far from the starting structure.", "The crystal's relaxation began in space group Amm2 with 6 atoms in the primitive cell, and ended within 0.03 Å of the higher symmetry of space group Cmmm.", "A rougher run with a net moment of 1 μB held in the primitive cell lay 7.9 meV per atom lower, so a state with moments probably lies lower."]}, "run_times": {"this_property": ["r²SCAN single point with band energies (6 atoms, 200 k-points, bands at 62 k-points): 19 s on 4 vCPUs (Intel Xeon).", "r²SCAN single point with band energies, 6 runs (6 atoms, 200 k-points): from 5 s (bands at 320 k-points) to 21 s (bands at 1,035 k-points) on 16 vCPUs, summing to 72 s.", "BoltzTraP2, band interpolation and Boltzmann transport, 4 runs (6 atoms, 7 bands): from 3 s (62 irreducible k-points) to 6 s (1,035 irreducible k-points) on 4 vCPUs (AMD EPYC), summing to 16 s.", "Together these used 22 vCPU-minutes."]}}